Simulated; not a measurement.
{"formula": "PdPtAg14", "space_group": "Amm2", "property": "Bader charges", "method": {"name": "r²SCAN, with Bader's analysis of the density", "program": "our DFT code", "known_error": "In our tests on over 100 crystals, our DFT code's and VASP's mean charges of an element differed by 0.01 e in the median, and by about 0.3 e at most, in perchlorates, where our DFT code's match a calculation with all the electrons."}, "notes": ["Sites are numbered by element in the order of the structure's list, and are given only where an element's atoms differ by 0.05 e or more.", "A Bader charge is not an oxidation state: in a salt it's usually smaller, and in an alloy it also counts how the atoms share the space.", "Our own script averages the atoms' charges, and gives any maximum of the density on a bond between two like atoms of a non-metal or metalloid to those atoms.", "Electrons between the atoms, as in an electride, count as an atom's unless the density has a maximum there.", "The values leave out spin–orbit coupling."], "values": {"mean_charges_e": {"Pd": -0.17, "Pt": -0.48, "Ag": 0.05}, "charges_of_unlike_sites_e": {"Ag1": 0.0, "Ag2": 0.0, "Ag3": 0.06, "Ag4": 0.04, "Ag5": 0.1, "Ag6": 0.01, "Ag7": 0.06}, "mean_basin_volumes_Å3": {"Pd": 17.0, "Pt": 19.6, "Ag": 16.8}}, "structure": {"cell": {"a": 9.412, "b": 5.789, "c": 9.956}, "sites": [["Pd", "2a", 0, 0, 0], ["Pt", "2a", 0, 0, 0.5001], ["Ag", "2b", 0.5, 0, 0.1645], ["Ag", "2b", 0.5, 0, 0.6644], ["Ag", "4c", 0.2484, 0, 0.3329], ["Ag", "4c", 0.2495, 0, 0.833], ["Ag", "4d", 0, 0.2495, 0.7508], ["Ag", "4e", 0.5, 0.2499, 0.4147], ["Ag", "8f", 0.2461, 0.2501, 0.5816]], "relaxed_in": "r²SCAN", "starting_structure": "a calculated one from the Alexandria database"}, "ground_state": {"method": "r²SCAN", "program": "our DFT code", "energy_above_hull_meV_per_atom": 13, "magnetic_order": "none"}, "run_times": {"this_property": ["Our DFT code, r²SCAN single point with Bader charges (16 atoms, 864 k-points): 47 s on 16 vCPUs (AMD EPYC)."]}}